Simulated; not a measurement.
{"formula": "Rb3Sc2NpS6", "space_group": "C2/m", "property": "magnetic ordering temperature, exchange couplings and magnons", "method": {"name": "r²SCAN linear response, with a classical Monte Carlo", "program": "The DFT code and UppASD 6.0.2", "known_error": "Our tests had too few crystals with such spins to give its error."}, "notes": ["These values belong to the calculated collinear order, which may well not be the real one, and another order would have others.", "The spins are turned slightly, with all the electrons free to relax, and the energy is mapped on E = −Σ J e·e over pairs of unit vectors, so a positive J favours parallel spins.", "The response is on a k-mesh of 48 points, with 252 empty bands and a smearing of 0.05 eV.", "The Curie–Weiss temperature is much rougher than an ordering temperature, and can have the wrong sign where couplings compete.", "With the same couplings, quantum spins S would have mean-field and Curie–Weiss temperatures (S + 1)/S times as large as these classical ones.", "The remaining notes are on the crystal's structure and ground state.", "A partly filled 5f shell has several states in r²SCAN, and a calculation can end in one that is up to 0.1 eV per atom above the lowest, with another gap and another ranking of the magnetic orders.", "The ground state's moments on neptunium are the spins alone, without the orbital moments that spin–orbit coupling brings. The real moments on neptunium, and their order, may be quite different, or they may vanish.", "r²SCAN puts the filled 5f levels of neptunium too high and the empty ones too low, so the real gap may be much wider than r²SCAN's.", "r²SCAN+rVV10 can choose the wrong magnetic order, or give one to a crystal that really has none."], "caution": "Some of these results are doubtful; see the notes after them.", "structure": {"cell": {"a": 6.841, "b": 11.821, "c": 7.913, "beta": 106.64}, "sites": [["Rb", "2a", 0, 0, 0], ["Rb", "4g", 0, 0.3366, 0], ["Sc", "4h", 0, 0.1662, 0.5], ["Np", "2d", 0, 0.5, 0.5], ["S", "4i", 0.2108, 0, 0.6875], ["S", "8j", 0.2397, 0.3244, 0.6889]], "relaxed_in": "r²SCAN+rVV10", "starting_structure": "a calculated one from the Alexandria database"}, "values": {"neel_temperature_K": null}, "ground_state": {"method": "r²SCAN+rVV10", "program": "dft", "energy_above_hull_meV_per_atom": 14, "magnetic_order": "antiferromagnetic"}, "notes_on_the_results": {"notes": ["Because of the f moments of Np, none of the figures below is given as a value.", "In this calculation it is an insulator. Its spins are Np 3.99 μB, with what they induce around them. Spin–orbit coupling is left out, and the functional describes the f moments of Np badly, so what follows may be far from the truth.", "The chief couplings in meV, each with the first atom's number of such neighbours and how their spins lie: Np–Np −0.23 (2 at 6.83 Å, parallel), −0.04 (4 at 6.83 Å, opposed).", "All of one atom's couplings add up to: Np −0.28 meV. In such a sum each counts as positive where it favours this order. The model fades them out between 7 and 14 Å, and each sum is of the faded ones, though the chief couplings are given whole. In the model, parallel spins lie 0.16 meV per spin above this order, with the structure held.", "Cooled in UppASD, the model ends in a spiral or canted state, 0.38 meV per spin below this order. In that state the Np–Np pairs at 6.83 Å that are parallel in this order have a mean cosine of −0.98, and the Np–Np pairs at 6.83 Å that are opposed in this order have a mean cosine of −0.09.", "In a classical Monte Carlo (UppASD) the cooled state orders at 0.51 K, against 1.8 K in mean field. That state isn't the collinear order that was calculated. Couplings from small turns may not hold so far from the calculated order, so they suggest only that turning some spins would lower it. In one direction its order has next to no stiffness, since its layers or chains are hardly coupled or since couplings cancel, and a lone layer or chain of such spins never quite orders. So the Monte Carlo's figure is only an estimate: the temperature at which the order spreads across the finite sample that was simulated, or across one of its layers. Whether and where the real crystal orders would depend on its anisotropy and on quantum fluctuations, which are left out. The Curie–Weiss temperature is −2.3 K for these classical spins.", "In our tests this response put near neighbours' couplings up to about 4 meV too far in favour of the order that it started from. With couplings as weak as these, that can decide whether the order is stable, and raise its temperature and its magnons' energies and speeds."]}, "run_times": {"this_property": ["r²SCAN single point (24 atoms, 24 k-points, spin-polarised, light settings): 31 s on 16 vCPUs (Intel Xeon).", "r²SCAN single point with exchange couplings (24 atoms, 48 k-points, spin-polarised): 9.8 min on 32 vCPUs (Intel Xeon).", "UppASD, classical Heisenberg Monte Carlo temperature scan with the model's ground state (2 spins and 38 couplings per cell, supercells of some thousands of spins): 51 s on 16 vCPUs (Intel Xeon).", "Together these used 5.6 vCPU-hours."]}}